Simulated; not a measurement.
{"formula": "In1.5Sc0.5O3", "space_group": "Ia-3", "property": "random alloy", "of": {"alloy": "(In1-xScx)2O3", "x": 0.25}, "method": {"name": "r²SCAN on a special quasirandom cell of 120 atoms, at 0 K and without the entropy of mixing; the gap is HSE06's without spin–orbit coupling, self-consistent on one k-point, plus what a dense mesh adds in the end members, and with degenerate band edges averaged", "program": "The DFT code, and icet 4.0 for the arrangement", "known_error": "In our tests on 31 oxides and halides of Zn, Cd, Ga, In, Ge, Sn or Sb, HSE06's gap was nearly always narrower than the measured one, by 0.55 eV on average; in 15 alloys, mostly of tetrahedral semiconductors, its bowing was 0.2 eV off on average."}, "notes": ["The distances are means over each shared site's 6 nearest atoms.", "Sc is spread evenly over 2 kinds of site, though real atoms may prefer one.", "Our list of phases has no other structure of this formula, so none was compared."], "values": {"band_gap_eV": 3.42, "band_gap_with_spin_orbit_eV": 3.42, "gap_type": "direct", "valence_top_at": "Γ", "conduction_bottom_at": "Γ", "bowing_at_this_x_eV": -0.26, "end_members_gaps_in_this_structure_eV": {"In2O3": 2.6, "Sc2O3": 5.69}, "mixing_energy_meV_per_atom": 18.8, "interaction_parameter_eV_per_shared_site": 0.251, "formation_energy_eV_per_atom": -2.334, "density_g_per_cm3": 6.29, "volume_Å3_per_atom": 12.82, "volume_above_vegards_law_percent": 0.2, "mean_nearest_neighbour_distances_Å": {"In–O": 2.19, "Sc–O": 2.14}}, "structure": {"cell": {"a": 10.084}, "sites": [[{"In": 0.75, "Sc": 0.25}, "8a", 0, 0, 0], [{"In": 0.75, "Sc": 0.25}, "24d", 0.2838, 0, 0.25], ["O", "48e", 0.0955, 0.1409, 0.6316]], "relaxed_in": "r²SCAN", "starting_structure": "one between the relaxed In2O3 and Sc2O3, both begun in the structure of In2O3, which is a measured one from the Crystallography Open Database"}, "ground_state": {"method": "r²SCAN", "program": "dft", "energy_above_hull_meV_per_atom": 19}, "notes_on_the_results": {"notes": ["The structure is the supercell's average, in In2O3's symmetry, and the atoms lie up to 0.09 Å from its sites. A learned potential took the relaxation's first steps, and DFT finished it.", "The formation energy is relative to tetragonal In, hcp Sc (ferromagnetic in r²SCAN, unlike the real metal; the moments lower it by about 40 meV per atom) and O₂ molecules."]}, "run_times": {"this_property": ["The learned potential PET-MAD, first guess at the structure, which DFT may not use, 2 runs (40 atoms): 12 to 16 s each on 4 vCPUs (Intel Xeon).", "r²SCAN single point, 4 runs (40 atoms): from 11 s (24 k-points) to 43 s (3×3×3 k-mesh, spin-polarised) on 4 vCPUs, summing to 1.8 min.", "r²SCAN single point (40 atoms, 5×5×5 k-mesh): 3 s on one H100 GPU.", "r²SCAN single point, 2 runs (40 atoms): 9 s (5×5×5 k-mesh) and 25 s (3×3×3 k-mesh, spin-polarised) on 16 vCPUs.", "r²SCAN relaxation (40 atoms, 3×3×3 k-mesh, 6 steps): 6 s on one H100 GPU.", "r²SCAN relaxation, 4 runs: from 10 s (40 atoms, 3×3×3 k-mesh, 2 steps) to 8.9 min (120 atoms, 2×2×2 k-mesh, 5 steps) on 16 vCPUs, summing to 9.7 min.", "r²SCAN single point with band energies (40 atoms, 3×3×3 k-mesh, bands at 25 k-points): 3 s on one H100 GPU.", "r²SCAN single point with band energies, 4 runs (40 atoms): from 10 s (3×3×3 k-mesh, bands at 2 k-points) to 2.5 min (3 k-points, bands at 3 k-points) on 4 vCPUs, summing to 3.6 min.", "r²SCAN single point with band energies, 2 runs: 13 s (40 atoms, 3×3×3 k-mesh, bands at 25 k-points) and 15 min (120 atoms, 1 k-point, bands at 14 k-points) on 16 vCPUs.", "The learned potential PET-MAD, relaxations of the shaken end members, with the choice of their supercell (120 atoms): 47 s on 4 vCPUs (Intel Xeon).", "HSE06 single point with band energies (40 atoms, 3×3×3 k-mesh, bands at 3 k-points): 6.0 min on 32 vCPUs (Intel Xeon).", "HSE06 single point with band energies, 3 runs (40 atoms, bands at 3 k-points): from 1.7 min (3 k-points) to 2.5 min (3×3×3 k-mesh) on 16 vCPUs (Intel Xeon), summing to 6.1 min.", "icet and the learned potential PET-MAD, search for a special quasirandom structure, and its relaxation to start DFT from (120 atoms): 61 s on 4 vCPUs (Intel Xeon).", "r²SCAN+SOC single point with band energies, 2 runs (40 atoms, 3 k-points, bands at 3 k-points): 5.1 to 5.8 min each on 4 vCPUs (Intel Xeon).", "HSE06 single point with unfolded bands, 2 runs (120 atoms, 1 k-point): 17 min (bands at 2 k-points) and 45 min (bands at 1 k-point) on 16 vCPUs.", "Together these used 29 vCPU-hours and 11 s of an H100.", "Its runs, timed or not, include those on its pure end members."]}}